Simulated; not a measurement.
{"formula": "Y8GeSb5", "space_group": "I-4", "property": "relaxed structure and formation energy", "method": {"name": "r²SCAN+rVV10", "program": "dft", "known_error": "On compounds with a large volume per atom in our tests, it missed measured formation enthalpies by 0.06 eV per atom and volumes by 1.7% on average. Its competing phases and elements may have used any of our builds. Put on one zero, their energies agreed within 0.13 meV per atom in nine of ten, but about one magnetic run in fifty ended in another state."}, "notes": ["A learned potential took the relaxation's first steps, and DFT finished it. No distortion of lower symmetry was looked for, except any that an order of spins or orbitals brings, so the crystal may be unstable against one.", "The values with spin–orbit coupling rest on a further run, with no atom moved and the spins started along c. All the others leave it out.", "The hull is built from a list of measured and predicted phases of these elements, in the same method. Most of those were relaxed by a learned potential and then loosely by DFT, which in a few left the potential's cell as it was.", "In our tests the cohesive energies of 22 transition metals missed by 0.4 eV per atom on average, and a compound carries its elements' errors in proportion.", "The states at the Fermi level are averaged over about 0.1 eV.", "A label such as Y1 counts that element's sites, in the structure's order.", "Our list of phases has no other structure of this formula, so none was compared."], "caution": "Some of these results are doubtful; see the notes after them.", "structure": {"cell": {"a": 9.087, "c": 9.22}, "sites": [["Y", "8g", 0.071, 0.1769, 0.2988], ["Y", "8g", 0.0717, 0.3081, 0.9489], ["Ge", "2a", 0, 0, 0], ["Sb", "2c", 0, 0.5, 0.25], ["Sb", "8g", 0.1203, 0.2518, 0.6229]], "relaxed_in": "r²SCAN+rVV10", "before_relaxation": {"source": "a calculated one from the Alexandria database", "space_group": "I-4", "cell": {"a": 9.123, "c": 9.24}, "sites": [["Y", "8g", 0.0708, 0.1756, 0.2977], ["Y", "8g", 0.0713, 0.3087, 0.9482], ["Ge", "2a", 0, 0, 0], ["Sb", "2c", 0, 0.5, 0.25], ["Sb", "8g", 0.1204, 0.2516, 0.6219]]}}, "values": {"formation_energy_eV_per_atom": -1.173, "energy_above_hull_meV_per_atom": 42, "cohesive_energy_eV_per_atom": 4.94, "band_gap_eV": 0.0, "states_at_fermi_level_per_eV_per_atom": 0.6, "unenhanced_sommerfeld_coefficient_mJ_per_K2_per_mol_of_atoms": 1.41, "density_g_per_cm3": 6.07, "volume_Å3_per_atom": 27.19, "magnetic_order": "ferromagnetic", "kind_of_order_is_decided_in_this_method": true, "net_moment_μB_per_formula_unit": 4.66, "formation_energy_with_spin_orbit_eV_per_atom": -1.174, "band_gap_with_spin_orbit_eV": 0.0, "states_at_fermi_level_with_spin_orbit_per_eV_per_atom": 0.59, "dimensions_of_bonding": 3, "is_polar": false, "nearest_neighbours_Å": {"Y–Ge": 2.91, "Y–Sb": 3.04}, "neighbours": {"Y1": "5 Sb at 3.04 to 3.30 Å, 1 Ge at 3.25 Å and 3 Y (1 at 3.44, 1 at 3.46 and 1 at 3.53 Å)", "Y2": "1 Ge at 2.91 Å, 5 Sb at 3.05 to 3.34 Å and 3 Y (1 at 3.44, 1 at 3.53 and 1 at 3.72 Å)", "Ge": "8 Y (4 at 2.91 and 4 at 3.25 Å)", "Sb1": "8 Y (4 at 3.04 and 4 at 3.34 Å)", "Sb2": "8 Y at 3.05 to 3.33 Å"}, "lowest_mixture_of_other_formulas": [{"formula": "Y5GeSb2", "space_group": "Pnma", "share_of_atoms": 0.571, "formation_energy_eV_per_atom": -1.073, "structure_is_by_analogy": true}, {"formula": "YSb", "space_group": "Fm-3m", "share_of_atoms": 0.429, "formation_energy_eV_per_atom": -1.405, "structure_is_from": "the Materials Project"}], "energy_above_that_mixture_meV_per_atom": 42}, "notes_on_the_results": {"notes": ["The formation energy is relative to hcp Y (ferromagnetic in r²SCAN+rVV10, unlike the real metal; the moments lower that metal by about 40 meV per Y atom), diamond Ge and rhombohedral Sb.", "DFT often gives a metal weak moments that the real one lacks, so this one's may not be real."]}, "run_times": {"relaxation_and_ground_state": ["The learned potential PET-MAD, first guess at the structure, which DFT may not use (14 atoms): 13 s on 4 vCPUs (Intel Xeon).", "r²SCAN+rVV10 single point, 2 runs (14 atoms): 22 s (96 k-points, light settings) and 29 s (3×3×3 k-mesh, spin-polarised) on 4 vCPUs (AMD EPYC).", "r²SCAN+rVV10 single point, 8 runs (14 atoms): from 12 s to 1.9 min (both of those: 96 k-points, spin-polarised, light settings) on 16 vCPUs, summing to 5.5 min.", "r²SCAN+rVV10 relaxation, 2 runs (14 atoms, 96 k-points, 4 steps): 13 s and 26 s (spin-polarised) on 16 vCPUs (AMD EPYC).", "r²SCAN+rVV10 single point with band energies, 2 runs (14 atoms, 256 k-points, spin-polarised): 26 s (bands at 3 k-points) and 50 s (bands at 89 k-points) on 16 vCPUs (AMD EPYC).", "r²SCAN+rVV10 single point with density of states (14 atoms, 4×4×4 k-mesh, 8×8×8 k-mesh for the density of states, spin-polarised): 31 s on 16 vCPUs (Intel Xeon).", "r²SCAN+rVV10+SOC single point with density of states (14 atoms, 4×4×4 k-mesh, 8×8×8 k-mesh for the density of states): 96 s on 16 vCPUs (AMD EPYC).", "Together these used 2.6 vCPU-hours."]}}